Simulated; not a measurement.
{"formula": "Pb2Bi2NiTi3O12", "space_group": "P1", "property": "magnetic ordering temperature, exchange couplings and magnons", "method": {"name": "r²SCAN+U (U = 2.4 eV on Ni and 1.4 eV on Ti) fit to collinear orders' energies, with a classical Monte Carlo", "program": "The DFT code and UppASD 6.0.2", "known_error": "On oxides and fluorides with a U it was mostly too low, and came within a quarter of the measured ordering temperature for 7 of 9 in our first test but only 1 of 11 in a second, where it gave 0.1 to 2 times the measured one, and it was far too high for a ferromagnetic iodide."}, "notes": ["The couplings are from the energies of collinear orders, with the relaxed crystal held. 14 runs were made, in cells of up to 40 atoms. The k-meshes have 24 points.", "The Curie–Weiss temperature is much rougher than an ordering temperature, and can have the wrong sign where couplings compete.", "A coupling's neighbours are the number of such pairs that an atom of its first site has, on average.", "With the same couplings, quantum spins S would have mean-field and Curie–Weiss temperatures (S + 1)/S times as large as these classical ones.", "With a U the couplings and magnons may still be too strong. Classical spins order too low, which can hide that in the temperature.", "The values leave out spin–orbit coupling.", "The remaining notes are on the crystal's structure and ground state.", "In our tests on oxides of divalent Mn or Ni, the gap in r²SCAN with a U was mostly too narrow, by up to 1.8 eV.", "With spin–orbit coupling a gap in r²SCAN+U is usually too narrow, so it needn't be nearer the real one than the gap without.", "r²SCAN+U can choose the wrong magnetic order, or give one to a crystal that really has none."], "caution": "Some of these results are doubtful; see the notes after them.", "values": {"neel_temperature_K": 1.0, "mean_field_temperature_K": 6.4, "curie_weiss_temperature_K": -6.4, "model_keeps_the_order": true, "magnon_bandwidth_meV": 1.7, "fastest_magnon_speed_km_per_s": 1.5, "mean_spins_with_what_they_induce_μB": {"Ni": 2.0}, "chief_couplings": [{"pair": "Ni–Ni", "distance_Å": 5.49, "neighbours": 2, "spins": "opposed", "J_meV": -0.02}, {"pair": "Ni–Ni", "distance_Å": 5.86, "neighbours": 2, "spins": "opposed", "J_meV": -0.8}]}, "structure": {"cell": {"a": 5.495, "b": 5.86, "c": 9.649, "alpha": 85.16, "beta": 73.58, "gamma": 62.65}, "sites": [["Pb", "1a", 0, 0, 0], ["Pb", "1a", 0.4993, 0.2505, 0.7312], ["Bi", "1a", 0.4784, 0.7941, 0.2597], ["Bi", "1a", 0.9399, 0.5126, 0.4918], ["Ni", "1a", 0.7929, 0.0876, 0.3538], ["Ti", "1a", 0.2701, 0.8394, 0.6108], ["Ti", "1a", 0.2831, 0.3404, 0.1044], ["Ti", "1a", 0.783, 0.5867, 0.8628], ["O", "1a", 0.0838, 0.1488, 0.6997], ["O", "1a", 0.0879, 0.6452, 0.7153], ["O", "1a", 0.0802, 0.3862, 0.9589], ["O", "1a", 0.1081, 0.8922, 0.4543], ["O", "1a", 0.0782, 0.6256, 0.2162], ["O", "1a", 0.1088, 0.1224, 0.2007], ["O", "1a", 0.5788, 0.3928, 0.9573], ["O", "1a", 0.5874, 0.8796, 0.9621], ["O", "1a", 0.5921, 0.8817, 0.4579], ["O", "1a", 0.6007, 0.6493, 0.7032], ["O", "1a", 0.6195, 0.4167, 0.4683], ["O", "1a", 0.5751, 0.1296, 0.2058]], "relaxed_in": "r²SCAN+U (U = 2.4 eV on Ni and 1.4 eV on Ti)", "starting_structure": "a calculated one from the Materials Project"}, "ground_state": {"method": "r²SCAN+U", "program": "dft", "energy_above_hull_meV_per_atom": 22, "magnetic_order": "antiferromagnetic"}, "notes_on_the_results": {"notes": ["They are fitted to E = −Σ J e·e over pairs of unit vectors, so a positive J favours parallel spins. There are 4 couplings, out to 9.6 Å, which take in those of longer bonds. Of the couplings, 2 are too small to tell from none, and taken as none. The fit misses the energies by 0.00 meV per spin, where those energies span 1.7 meV per spin.", "All of one atom's couplings add up to: Ni +1.65 meV. In such a sum each counts as positive where it favours this order. In the model, parallel spins lie 1.7 meV per spin above this order, with the structure held.", "In the model this order is stable against every small turn, so no spiral, canting or other order lies lower.", "In one direction its order has next to no stiffness, since its layers or chains are hardly coupled or since couplings cancel, and a lone layer or chain of such spins never quite orders. So the Monte Carlo's figure is only an estimate: the temperature at which the order spreads across the finite sample that was simulated, or across one of its layers. Whether and where the real crystal orders would depend on its anisotropy and on quantum fluctuations, which are left out.", "The magnons are from linear spin-wave theory without anisotropy. The long waves' speed in the slowest direction couldn't be settled.", "The remaining notes are on the crystal's structure and ground state.", "The crystal's relaxation moved far from the starting structure.", "The ground state's band edges weren't searched for again with spin–orbit coupling, so its gap with that may be too wide."]}, "run_times": {"this_property": ["r²SCAN+U single point, 14 runs (40 atoms, 24 k-points, spin-polarised): 18 s to 2.0 min each on 16 vCPUs, summing to 8.8 min.", "UppASD, classical Heisenberg Monte Carlo temperature scan with the model's ground state and spin waves (2 spins and 4 couplings per cell, supercells of some thousands of spins): 40 s on 16 vCPUs (AMD EPYC).", "Together these used 2.5 vCPU-hours."]}}